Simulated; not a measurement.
{"material": "amorphous SiO₂/largely crystalline HfO₂ with an oxide layer of 75% Sr and 25% Lu", "family": "dipole layers between amorphous silica and largely crystalline hafnia", "design": {"dopant": "Sr", "codopant": "Lu", "share": 25}, "added_cations_1e14_per_cm2": {"Lu": 1.81, "Sr": 5.44}, "method": "Learned potentials made this structure. NEP89 quenched the two films, and PET-MAD relaxed them, and then, with every mass set to 25 u, melted the middle of the stack at 5000 K, held it at 3200 K for 4.5 ps, cooled it to 1400 K in 9 ps and then to 100 K, and relaxed it. r²SCAN at 500 eV (PAW, Γ point, dipole correction) then relaxed it for up to 12 steps, towards 0.12 eV/Å. Atoms tagged 0 stayed where the potentials put them, and those tagged 2 moved as one body. The undoped stacks' and crystalline oxides' values were calculated beforehand in the DFT code, with the same PAW files. A threshold shift is the vacuum step of a blank, which is the same stack with a layer of HfO₂, less this stack's.", "check_against_measurements": "This method missed its check: for six elements, differences between mean shifts were 0.32 V off, where 0.25 was allowed and predicting no change gives 0.44. That supports a large change's direction, and not its size. The other quantities are unchecked. No measured shift was compared for Lu. Measured with Sr alone, in other stacks: the most negative of five caps of unknown dose (Kirsch et al., Applied Physics Letters, 2008), whose shifts were 0.25 to 0.6 V in size (Sivasubramani et al., VLSI Symposium 2007).", "limits": "There is no silicon channel, gate metal or fixed charge, and the layer was put at the interface by hand. The potentials have no explicit long-range electrostatics. PET-MAD's energies favour large dipoles more than r²SCAN's do, so it probably exaggerates differences between layers. The slab's free faces can set its gap. The melt's height is fixed by an assumed volume for each oxide, which the added thickness mostly repeats.", "note": "This is one small glass. Its step scatters from glass to glass by 0.6 to 1.2 V, depending on the layer, so only the mean of many is a prediction. A state's shares are as the DFT code divides it among the atoms, and another division would give other shares.", "zero_of_the_shifts": "The blank only adds HfO₂ to HfO₂, which should shift nothing, yet its vacuum step lies 0.26 ± 0.05 V from that of the stack with no layer, for an unknown cause. So the zero of these shifts is unsure by about that much, and those from the blank were mostly more negative than the measured ones.", "threshold_shift_of_all_cells_V": {"mean": -1.041, "standard_error": 0.085, "cells": 128, "mean_from_the_stack_with_no_layer": -0.776}, "r2SCAN": {"vacuum_step_hafnia_less_silica_eV": -0.89, "slab_gap_eV": 4.351, "highest_filled_state_shares": {"Si": 0.0, "O": 0.96, "Hf": 0.04, "Sr": 0.0, "Lu": 0.0}, "lowest_empty_state_shares": {"Si": 0.0, "O": 0.4, "Hf": 0.6, "Sr": 0.0, "Lu": 0.0}, "threshold_shift_V": -1.415, "largest_force_left_eV_per_angstrom": 0.115, "dopants": {"Lu": {"effective_coordination_number": 4.47, "oxygen_bond_angstrom": 2.147, "share_of_its_oxygens_on_Si": 0.44, "share_of_its_oxygens_on_Hf": 0.67}, "Sr": {"effective_coordination_number": 5.87, "oxygen_bond_angstrom": 2.542, "share_of_its_oxygens_on_Si": 0.5, "share_of_its_oxygens_on_Hf": 0.57}}, "Si_O_Si_bridges": 42, "oxygens_on_one_Si": 12, "O_O_bonds": 0}, "structure_from_the_learned_potentials": {"cell_angstrom": [10.5, 10.5, 29.0], "elements": "Si O Si Si Si O O Si O O Si O O O O O Si O Si O O O O Si O Si Si O O O O Si O O O Si Si Si O O O Si Si Si Si O Si O O O O O O Si O O Si O O O O O O O O O Si O O Si O O Hf Hf O O O O Hf O Hf O O O O O O O Hf O O O O Hf Hf O O O Hf Hf O O Hf Hf O O O Hf O O O O O O O Hf Hf O Hf O O O O O O O O Hf O Hf O Hf Hf O O Hf O Hf O Hf O Hf Hf O O O O Sr O Sr Sr O Lu O Sr Sr O Sr Lu O O", "tags": "00010100000110000111010101100011010000111011011010101100001101001110101121222121112211121121222212212221221122112221221111221112121121122122111111111111111111111", "positions_angstrom": [[4.517, 4.554, 6.149], [3.075, 4.313, 6.843], [4.161, 9.939, 6.166], [7.779, 6.522, 11.408], [8.043, 7.101, 6.232], [4.484, 0.875, 10.159], [4.951, 3.144, 5.493], [3.866, 0.668, 8.647], [1.1, 3.578, 8.509], [8.564, 9.489, 8.598], [5.426, 1.963, 6.51], [9.158, 10.14, 11.195], [7.854, 7.919, 15.959], [9.339, 2.092, 8.238], [1.422, 2.11, 6.402], [8.844, 5.83, 5.636], [1.598, 0.598, 6.983], [6.251, 6.401, 12.023], [10.126, 10.013, 12.506], [2.9, 4.926, 13.86], [9.036, 8.365, 6.294], [6.798, 10.362, 10.216], [6.899, 2.22, 7.075], [7.609, 3.855, 14.282], [2.257, 0.732, 8.461], [8.051, 3.611, 11.06], [8.13, 9.454, 10.139], [7.51, 6.721, 7.73], [4.508, 1.939, 7.864], [8.569, 0.456, 6.341], [6.902, 2.548, 10.498], [0.167, 6.931, 12.67], [5.689, 4.797, 7.256], [0.9, 2.417, 14.494], [2.621, 10.382, 5.947], [6.006, 6.187, 8.028], [9.541, 4.578, 6.351], [8.461, 1.982, 6.856], [3.822, 5.146, 11.441], [5.501, 6.128, 9.557], [7.864, 7.906, 10.565], [9.264, 9.726, 7.13], [6.031, 1.169, 10.788], [2.423, 4.826, 12.315], [1.624, 3.633, 6.956], [3.007, 1.338, 13.472], [1.585, 7.76, 15.124], [5.227, 0.574, 5.695], [7.849, 5.145, 10.552], [0.638, 4.596, 6.092], [1.842, 3.298, 12.08], [5.017, 7.252, 7.308], [9.179, 10.117, 13.853], [4.854, 6.396, 11.016], [9.304, 4.631, 7.985], [4.519, 5.859, 5.158], [5.155, 7.275, 5.681], [0.322, 10.137, 7.175], [8.835, 4.375, 15.188], [4.152, 7.74, 11.43], [6.736, 7.377, 5.297], [6.413, 4.918, 14.596], [4.384, 8.617, 5.26], [4.37, 9.854, 7.806], [9.083, 6.55, 12.419], [9.545, 3.331, 10.424], [1.573, 2.002, 13.11], [8.979, 3.137, 5.834], [0.35, 8.533, 12.347], [10.008, 3.449, 8.87], [5.827, 1.042, 12.375], [0.569, 6.761, 14.242], [3.684, 2.922, 22.322], [1.766, 4.626, 19.844], [8.927, 1.511, 21.836], [3.686, 1.55, 23.796], [1.937, 4.04, 22.019], [4.942, 1.177, 19.067], [0.185, 2.925, 22.317], [7.473, 0.304, 19.132], [5.597, 9.944, 19.746], [3.873, 1.938, 16.359], [5.433, 1.511, 21.836], [3.682, 6.81, 23.767], [0.216, 3.206, 20.234], [7.157, 8.556, 20.237], [9.162, 3.158, 18.15], [1.939, 9.297, 22.008], [5.604, 4.747, 19.594], [2.166, 0.967, 18.564], [7.185, 4.37, 23.84], [2.277, 6.224, 18.805], [3.681, 4.368, 23.842], [0.188, 8.18, 22.288], [5.433, 5.518, 23.405], [8.933, 4.037, 22.025], [0.292, 8.416, 20.169], [3.69, 9.606, 23.826], [8.937, 0.255, 23.413], [9.299, 9.623, 16.218], [5.432, 4.038, 22.03], [0.187, 4.37, 23.834], [7.187, 8.177, 22.292], [3.687, 2.423, 18.224], [0.184, 6.81, 23.76], [5.43, 6.765, 21.814], [10.462, 0.432, 19.793], [8.868, 4.393, 19.665], [5.442, 9.294, 22.01], [1.937, 6.77, 21.809], [0.567, 8.917, 15.647], [5.24, 3.771, 17.957], [7.182, 1.552, 23.797], [0.189, 9.608, 23.826], [0.186, 1.551, 23.787], [8.863, 9.599, 19.779], [3.689, 8.177, 22.289], [7.182, 6.81, 23.768], [6.126, 8.854, 16.175], [1.999, 8.749, 18.161], [7.01, 2.398, 14.774], [5.652, 9.416, 14.348], [8.929, 6.766, 21.81], [7.191, 9.607, 23.831], [10.192, 0.79, 16.903], [3.658, 3.737, 20.104], [9.413, 8.745, 18.034], [1.936, 5.518, 23.398], [1.72, 3.487, 18.114], [7.182, 2.924, 22.323], [7.428, 0.008, 16.101], [0.485, 7.2, 18.335], [8.934, 5.518, 23.4], [4.849, 6.466, 19.107], [7.156, 3.448, 20.254], [5.44, 0.256, 23.414], [1.94, 1.514, 21.834], [0.262, 1.928, 18.498], [8.937, 9.295, 22.008], [1.94, 0.256, 23.412], [3.706, 9.086, 20.212], [1.844, 9.858, 19.798], [3.727, 7.46, 17.887], [10.462, 5.708, 19.678], [7.472, 5.417, 18.616], [4.995, 7.172, 16.307], [9.949, 6.147, 17.046], [4.545, 3.024, 14.379], [8.026, 3.585, 12.683], [7.03, 2.038, 17.537], [3.808, 9.82, 12.48], [5.113, 9.155, 17.934], [7.958, 5.857, 16.524], [2.776, 8.486, 14.341], [4.646, 6.705, 14.011], [2.062, 0.46, 15.763], [0.727, 0.71, 12.418], [0.778, 4.57, 15.627], [7.153, 0.447, 13.959], [2.115, 6.863, 16.374], [1.215, 5.915, 11.923]]}, "structure_after_r2SCAN": {"cell_angstrom": [10.5, 10.5, 29.0], "elements": "Si O Si Si Si O O Si O O Si O O O O O Si O Si O O O O Si O Si Si O O O O Si O O O Si Si Si O O O Si Si Si Si O Si O O O O O O Si O O Si O O O O O O O O O Si O O Si O O Hf Hf O O O O Hf O Hf O O O O O O O Hf O O O O Hf Hf O O O Hf Hf O O Hf Hf O O O Hf O O O O O O O Hf Hf O Hf O O O O O O O O Hf O Hf O Hf Hf O O Hf O Hf O Hf O Hf Hf O O O O Sr O Sr Sr O Lu O Sr Sr O Sr Lu O O", "tags": "00010100000110000111010101100011010000111011011010101100001101001110101121222121112211121121222212212221221122112221221111221112121121122122111111111111111111111", "positions_angstrom": [[4.517, 4.554, 6.149], [3.075, 4.313, 6.843], [4.161, 9.939, 6.166], [7.765, 6.495, 11.347], [8.043, 7.101, 6.232], [4.477, 0.886, 10.148], [4.951, 3.144, 5.493], [3.866, 0.668, 8.647], [1.1, 3.578, 8.509], [8.564, 9.489, 8.598], [5.426, 1.963, 6.51], [9.078, 10.123, 11.195], [7.977, 7.935, 15.786], [9.339, 2.092, 8.238], [1.422, 2.11, 6.402], [8.844, 5.83, 5.636], [1.598, 0.598, 6.983], [6.249, 6.37, 11.979], [10.162, 9.968, 12.409], [2.854, 4.853, 13.787], [9.036, 8.365, 6.294], [6.746, 10.339, 10.201], [6.899, 2.22, 7.075], [7.606, 3.849, 14.187], [2.257, 0.732, 8.461], [8.037, 3.605, 10.985], [8.081, 9.435, 10.121], [7.51, 6.721, 7.73], [4.508, 1.939, 7.864], [8.569, 0.456, 6.341], [6.91, 2.545, 10.381], [0.186, 6.888, 12.558], [5.689, 4.797, 7.256], [0.918, 2.329, 14.383], [2.621, 10.382, 5.947], [6.006, 6.187, 8.028], [9.541, 4.578, 6.351], [8.461, 1.982, 6.856], [3.839, 5.07, 11.409], [5.488, 6.083, 9.534], [7.807, 7.887, 10.512], [9.264, 9.726, 7.13], [6.028, 1.194, 10.741], [2.408, 4.763, 12.237], [1.624, 3.633, 6.956], [3.007, 1.24, 13.34], [1.637, 7.715, 14.994], [5.227, 0.574, 5.695], [7.825, 5.132, 10.466], [0.638, 4.596, 6.092], [1.857, 3.232, 11.974], [5.017, 7.252, 7.308], [9.279, 10.091, 13.784], [4.844, 6.338, 10.991], [9.304, 4.631, 7.985], [4.519, 5.859, 5.158], [5.155, 7.275, 5.681], [0.322, 10.137, 7.175], [8.849, 4.385, 15.052], [4.117, 7.671, 11.365], [6.736, 7.377, 5.297], [6.382, 4.874, 14.433], [4.384, 8.617, 5.26], [4.37, 9.854, 7.806], [9.097, 6.513, 12.314], [9.555, 3.337, 10.415], [1.582, 1.928, 12.995], [8.979, 3.137, 5.834], [0.357, 8.487, 12.201], [10.008, 3.449, 8.87], [5.843, 1.144, 12.327], [0.604, 6.726, 14.121], [3.901, 2.899, 22.1], [1.976, 4.669, 19.645], [9.144, 1.488, 21.614], [3.903, 1.527, 23.574], [2.154, 4.017, 21.797], [5.119, 1.195, 18.867], [0.402, 2.902, 22.095], [7.684, 0.33, 18.977], [5.83, 9.998, 19.577], [3.986, 1.938, 16.159], [5.649, 1.488, 21.614], [3.899, 6.786, 23.545], [0.426, 3.216, 20.033], [7.371, 8.56, 20.027], [9.396, 3.213, 17.94], [2.156, 9.274, 21.786], [5.817, 4.736, 19.422], [2.36, 1.011, 18.397], [7.401, 4.347, 23.618], [2.494, 6.316, 18.699], [3.898, 4.344, 23.62], [0.404, 8.157, 22.066], [5.649, 5.495, 23.184], [9.15, 4.014, 21.803], [0.514, 8.421, 19.949], [3.907, 9.583, 23.604], [9.154, 0.232, 23.192], [9.409, 9.648, 16.057], [5.649, 4.015, 21.808], [0.403, 4.347, 23.612], [7.404, 8.153, 22.07], [3.884, 2.46, 18.015], [0.4, 6.787, 23.538], [5.647, 6.742, 21.592], [10.67, 0.437, 19.604], [9.089, 4.411, 19.48], [5.658, 9.271, 21.789], [2.153, 6.746, 21.588], [0.655, 8.907, 15.481], [5.458, 3.781, 17.764], [7.398, 1.529, 23.575], [0.405, 9.584, 23.604], [0.403, 1.528, 23.565], [9.076, 9.593, 19.585], [3.905, 8.154, 22.067], [7.398, 6.787, 23.546], [6.255, 8.868, 15.989], [2.17, 8.847, 17.916], [7.065, 2.387, 14.697], [5.764, 9.448, 14.171], [9.145, 6.743, 21.588], [7.408, 9.584, 23.609], [10.335, 0.781, 16.773], [3.865, 3.75, 19.898], [9.577, 8.727, 17.849], [2.153, 5.495, 23.176], [1.92, 3.534, 17.914], [7.398, 2.901, 22.101], [7.539, 0.025, 15.954], [0.692, 7.218, 18.074], [9.151, 5.495, 23.178], [5.095, 6.465, 18.935], [7.379, 3.418, 20.037], [5.656, 0.233, 23.193], [2.157, 1.49, 21.612], [0.467, 1.947, 18.325], [9.154, 9.272, 21.786], [2.157, 0.233, 23.19], [3.911, 8.984, 19.938], [2.037, 9.872, 19.596], [3.941, 7.559, 17.855], [10.677, 5.718, 19.436], [7.665, 5.441, 18.493], [5.078, 7.238, 16.194], [10.064, 6.155, 16.868], [4.595, 2.926, 14.121], [8.01, 3.548, 12.593], [7.251, 2.078, 17.374], [3.913, 9.753, 12.406], [5.356, 9.222, 17.776], [8.084, 5.897, 16.411], [2.84, 8.391, 14.188], [4.625, 6.587, 13.988], [2.198, 0.396, 15.674], [0.726, 0.678, 12.252], [0.83, 4.483, 15.518], [7.265, 0.47, 13.829], [2.145, 6.856, 16.277], [1.217, 5.858, 11.805]]}, "run_times": ["melt and quench of 2 cells with the learned potential PET-MAD, 64 runs (161 atoms): 2,335 to 5,266 s each on 4 vCPUs (AMD EPYC, Intel Xeon).", "r²SCAN relaxation, 128 runs (161 atoms): 110 to 1,275 s each on 16 vCPUs (AMD EPYC, Intel Xeon).", "HSE06 single point, 4 runs (161 atoms): 382 to 676 s each on 16 vCPUs (AMD EPYC)."]}